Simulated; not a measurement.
{"formula": "CrTi2O5", "space_group": "P-1", "property": "Bader charges", "method": {"name": "r²SCAN+U (U = 1 eV on Cr and 1.4 eV on Ti), with Bader's analysis of the density", "program": "our DFT code", "known_error": "In our tests on over 100 crystals, our DFT code's and VASP's mean charges of an element differed by 0.01 e in the median, and by about 0.3 e at most, in perchlorates, where our DFT code's match a calculation with all the electrons."}, "notes": ["Sites are numbered by element in the order of the structure's list, and are given only where an element's atoms differ by 0.05 e or more.", "A Bader charge is not an oxidation state: in a salt it's usually smaller, and in an alloy it also counts how the atoms share the space.", "Our own script averages the atoms' charges, and gives any maximum of the density on a bond between two like atoms of a non-metal or metalloid to those atoms.", "The remaining notes are on the crystal's structure and ground state.", "In our tests on oxides, the gap in r²SCAN with a U missed measured ones by 0.5 eV on average, and was about as often too wide as too narrow.", "r²SCAN+U can choose the wrong magnetic order, or give one to a crystal that really has none.", "With a U, an order of the d orbitals can distort a crystal far more than it really does."], "caution": "The crystal's structure or ground state is in some doubt; see the notes after the results.", "structure": {"cell": {"a": 5.026, "b": 5.701, "c": 7.045, "alpha": 70.37, "beta": 89.7, "gamma": 64.17}, "sites": [["Cr", "1a", 0, 0, 0], ["Cr", "1b", 0, 0, 0.5], ["Ti", "2i", 0.36, 0.2704, 0.2731], ["Ti", "2i", 0.3753, 0.2655, 0.7734], ["O", "2i", 0.0485, 0.6176, 0.1532], ["O", "2i", 0.1923, 0.008, 0.2483], ["O", "2i", 0.2553, 0.1692, 0.5427], ["O", "2i", 0.3463, 0.6326, 0.6559], ["O", "2i", 0.4126, 0.8533, 0.9346]], "relaxed_in": "r²SCAN+U (U = 1 eV on Cr and 1.4 eV on Ti)", "starting_structure": "a calculated one from the Materials Project"}, "values": {"mean_charges_e": {"Cr": 1.89, "Ti": 2.21, "O": -1.26}, "charges_of_unlike_sites_e": {"Ti1": 2.34, "Ti2": 2.09, "O1": -1.22, "O2": -1.28, "O3": -1.28, "O4": -1.25, "O5": -1.3}, "mean_basin_volumes_Å3": {"Cr": 7.7, "Ti": 7.6, "O": 12.3}}, "ground_state": {"method": "r²SCAN+U", "program": "our DFT code", "energy_above_hull_meV_per_atom": 0, "magnetic_order": "antiferromagnetic", "kind_of_order_is_decided_in_this_method": false}, "notes_on_the_results": {"notes": ["The remaining notes are on the crystal's structure and ground state.", "The crystal's relaxation began in space group C2/c with 16 atoms in the primitive cell, and didn't keep that symmetry.", "The lowest calculated mixture of competing phases rests on the fitted energy of Cr, with which that metal's compounds are usually off by 0.1 eV for each of its atoms, and seldom by over 0.3. Alloys and other metal-rich compounds of Cr are left out in r²SCAN+U, and one of them might lower the mixture.", "Against the structure on which the magnetic orders were first compared, the lowest one's relaxation strains the crystal by up to 1.0% and shifts atoms by up to 0.09 Å."]}, "run_times": {"this_property": ["Our DFT code, r²SCAN+U single point with Bader charges (32 atoms, 120 k-points, spin-polarised): 81 s on 16 vCPUs (AMD EPYC)."]}}